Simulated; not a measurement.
{"defect": "H in place of O", "place": "9.7 Å from the electrode's outer plane at interface 1, in the monoclinic HfO₂", "stack": "monoclinic HfO₂(010) between Mo(110) electrodes", "series": ["H in place of O, in a stack of monoclinic HfO₂(010) between Mo(110) electrodes, by its depth", "Impurities in place of O in the middle of the oxide, in a stack of monoclinic HfO₂(010) between Mo(110) electrodes, by the element", "H in place of O in the middle of the oxide, for monoclinic HfO₂ between electrodes, by the electrode"], "model": "The clean cell has 243 atoms and an area of 107 Å², with sides of 10.6 and 10.2 Å. It repeats the electrode and the oxide with no vacuum, so it's a shorted capacitor with two interfaces, whose outer planes of metal are 21.0 Å apart. The electrode is 5 atomic planes of bcc Mo(110). It's strained by +2.5% and −1.0% in the plane, to fit the oxide, which has r²SCAN's lattice. The oxide has its exact formula, with no further oxygen for the electrode. From interface 1 to 2, its planes of 8 cations have 8, 16, 16, 16, 16, 16, 16 and 8 O atoms before, between and after them. The learned potential PET-MAD annealed its faces from 2200 K, with springs that kept the electrode whole and the layers from mixing. r²SCAN took the lowest of 3 such stacks, tried 14 local disturbances on it (none of the last round lowered it by over 0.06 eV), and relaxed its atoms and period. It is one model, and a real interface has many structures.", "method": "Plane-wave PAW DFT, with waves that fade out about a cutoff of 510 eV and end at 561, a shifted 2×2×1 k-mesh and 0.2 eV of Gaussian smearing, extrapolated to none. The meta-GGA r²SCAN and the screened hybrid HSE06 each relaxed all the atoms, and the meta-GGA LAK is a single point on r²SCAN's structures. Each functional's last run had a search for lower electronic states, and a free spin unless a note says otherwise. A hybrid gives the oxide the widest gap of these, and is the least suited to the metal. The learned potential PET-MAD relaxed 12 starts at this site. r²SCAN relaxed 1 of the resulting forms, and then the lowest with its ions moved as for a higher and a lower charge. HSE06 began from r²SCAN's lowest, from any near rival of another charge, and with those moves if a level lay near the Fermi level. Before r²SCAN's lowest form was chosen, another learned potential relaxed 64 distortions of the best so far, which gave no new form to try. The lattice is the clean stack's. Every formation energy includes r²SCAN's step to a 4×4×1 mesh, which is −0.01 eV. The oxide's band edges are its bulk's in the same functional, lined up by the potential at its inner atoms. The cell is neutral, so any charge on the defect comes from the electrodes, whose Fermi level sets it. Every value is for this cell's 9.4 × 10¹³ defects per cm², with no correction to a lone defect. Inside the oxide that density favours smaller charges, lowers a positive defect's levels and raises a negative one's. No value has vibrations or temperature.", "known_errors": "Against 10 measured barriers for electrons, in stacks with stoichiometric interfaces, HSE06 was 1.34 eV off on average (42% of their size), mostly too low. That failed our check, as it did no better between like cases than predicting no change. Against 8 measured barriers for electrons, in stacks with oxidised interfaces, HSE06 was 0.80 eV off on average (25% of their size), mostly too low. That failed our check, as it did no better between like cases than predicting no change. A defect's shift of the barrier had the measured sign in 9 of 9 cases in HSE06, as a median over sites, though 7 of those medians were under 0.1 eV. No formation energy or size of a shift was checked. Where this model's barriers differ from a real gate's, a defect inside the oxide can take another charge there, and its energy differs by about its charge times that. In r²SCAN, doubling the cell's area (at one k-point) lowered the formation energies of charged defects inside the oxide by 0.07 to 0.21 eV in HfO₂ (four cases, averaging 3.5% of their mean size) and by 0.4 to 0.5 eV in SiO₂ (three, 23%). It moved two in amorphous Al₂O₃ by −0.1 and +0.7 eV, the second of which had rebuilt the small cell's glass, and two at an interface by up to 0.06 eV. A harder search, from other random starts, agreed within 0.02 eV in 22 of 23 sampled cases, and lowered one O vacancy in a glass by 1.4 eV (23%). Both used only PET-MAD. Further starts from another learned potential lowered 5 of 50 cases by over 0.1 eV, by a median of 0.4 eV (19%) and up to 4.8, and the method says whether this case had those. No search annealed, so a lower form can still be missed, above all in a glass.", "conventions": "A formation energy exchanges atoms with H₂ molecules and O₂ molecules. Edges and peaks count from the Fermi level, and the near atoms' places from the defect, with z rising through the oxide from interface 1 to 2. The barrier runs from the Fermi level to the oxide's conduction edge, and HSE06's is for its own relaxed stack. The bands' shift fades towards a far electrode because the two are shorted. A peak is one in the density of Kohn–Sham states on the oxide's atoms near the defect, between −5 and +2.8 eV, and isn't a charge transition level. An orbital of both spins that lay wholly on those atoms would count as two states. The defect's charge state counts from the clean site, and is inferred from the count of electrons, the spin and the electrode's gain of Bader electrons, where those agree. Other charge states are given if they were found within 0.7 eV in r²SCAN, or 0.35 in HSE06. The electrode's gain is a tenth to four fifths of the charge, since the oxide's polarisation offsets part of it, and its outer layer can take part.", "the_site_in_the_clean_stack_in_r²SCAN": [{"atom": "O155", "bonds_angstrom": ["Hf 2.04", "Hf 2.05", "Hf 2.14"], "bader_charge": -1.34}], "formation_energy_eV": {"HSE06": 5.2, "LAK": 5.39, "r²SCAN": 5.42}, "inferred_charge_state": {"HSE06": "+1", "LAK": "+1", "r²SCAN": "+1"}, "electron_barrier_of_the_clean_interface_eV": {"HSE06": 1.46, "LAK": 1.26, "r²SCAN": 1.12}, "agreement_of_the_functionals": {"formation_energy": "the same sign in all, with a spread of 0.22 eV, or 4% of its mean size"}, "relaxed_structure": {"HSE06": {"bonds_angstrom": {"H244": {"Hf163": 2.1, "Hf139": 2.18, "Hf158": 2.19}}, "largest_move_of_a_host_atom_angstrom": {"within 5 Å": 0.14, "beyond": 0.05}, "near_atoms_angstrom": {"H244": [0.0, 0.0, 0.0], "Hf163": [0.03, 1.77, 1.12], "Hf139": [0.96, -1.14, -1.59], "Hf158": [-1.75, -1.11, 0.69], "O145": [-0.47, -2.35, -0.47], "O166": [-1.67, 0.66, 1.71], "O142": [-2.55, -0.07, -0.86], "O143": [2.58, -0.03, -0.79], "O131": [0.85, 0.65, -2.54], "O179": [0.95, 0.63, 2.51], "O151": [1.3, 2.56, -0.39], "O147": [-1.32, 2.57, -0.47], "O175": [-0.33, -1.94, 2.18], "O149": [2.16, -2.5, -0.42], "O127": [-0.39, -1.98, -2.99], "Hf161": [0.89, -3.35, 1.08], "Hf134": [-2.61, 1.69, -1.94]}}, "r²SCAN": {"bonds_angstrom": {"H244": {"Hf163": 2.1, "Hf139": 2.17, "Hf158": 2.18}}, "largest_move_of_a_host_atom_angstrom": {"within 5 Å": 0.14, "beyond": 0.06}}}, "electrons": {"HSE06": {"oxide_edges_nearest_the_defect_in_the_clean_stack_eV": {"valence": -4.21, "conduction": 1.47}, "those_edges_as_the_layer_of_defects_shifts_them_eV": {"valence": -4.49, "conduction": 1.19}, "peaks_that_it_adds_in_that_gap": "none found", "bader_electrons_gained_by_the_electrode": 0.24, "bader_charges": {"H244": -0.64, "Hf163": 2.71, "Hf139": 2.73, "Hf158": 2.73}, "their_changes_from_the_clean_stack": {"Hf163": -0.06, "Hf139": -0.04, "Hf158": -0.04}, "spin_on_the_near_atoms_muB": 0.0, "shift_of_the_oxide's_bands_eV_by_distance_from_that_interface": {"4 Å": -0.1, "7 Å": -0.24, "11 Å": -0.28, "14 Å": -0.21, "17 Å": -0.1}}, "LAK": {"oxide_edges_nearest_the_defect_in_the_clean_stack_eV": {"valence": -3.53, "conduction": 1.27}, "those_edges_as_the_layer_of_defects_shifts_them_eV": {"valence": -3.82, "conduction": 0.98}, "peaks_that_it_adds_in_that_gap": "none found", "bader_electrons_gained_by_the_electrode": 0.25, "bader_charges": {"H244": -0.66, "Hf163": 2.72, "Hf139": 2.74, "Hf158": 2.74}, "their_changes_from_the_clean_stack": {"Hf163": -0.06, "Hf139": -0.04, "Hf158": -0.04}, "spin_on_the_near_atoms_muB": 0.0, "shift_of_the_oxide's_bands_eV_by_distance_from_that_interface": {"4 Å": -0.11, "7 Å": -0.24, "11 Å": -0.28, "14 Å": -0.21, "17 Å": -0.11}}, "r²SCAN": {"oxide_edges_nearest_the_defect_in_the_clean_stack_eV": {"valence": -3.46, "conduction": 1.13}, "those_edges_as_the_layer_of_defects_shifts_them_eV": {"valence": -3.73, "conduction": 0.85}, "peaks_that_it_adds_in_that_gap": "none found", "bader_electrons_gained_by_the_electrode": 0.23, "bader_charges": {"H244": -0.64, "Hf163": 2.67, "Hf139": 2.69, "Hf158": 2.68}, "their_changes_from_the_clean_stack": {"Hf163": -0.06, "Hf139": -0.04, "Hf158": -0.04}, "spin_on_the_near_atoms_muB": 0.0, "shift_of_the_oxide's_bands_eV_by_distance_from_that_interface": {"4 Å": -0.11, "7 Å": -0.23, "11 Å": -0.27, "14 Å": -0.2, "17 Å": -0.1}}}, "run_times": ["search of the defect's forms with the learned potential PET-MAD (243 atoms): 143 s on 16 vCPUs (AMD EPYC).", "relaxation with r²SCAN (243 atoms): 127 s on 16 vCPUs (AMD EPYC).", "single point with r²SCAN, 4 runs (243 atoms): 264 to 1,972 s each on 32 vCPUs (AMD EPYC, AMD EPYC 9755, Intel Xeon).", "relaxation with r²SCAN, 3 runs (243 atoms): 858 to 1,553 s each on 32 vCPUs (AMD EPYC 9755).", "relaxations with a learned potential, and not DFT (243 atoms): 10 s on one shared H100.", "single point with HSE06, 2 runs (243 atoms): 216 to 222 s each on one H200.", "relaxation with HSE06 (243 atoms): 44 s on one H100.", "relaxation with HSE06 (243 atoms): 3,029 s on 60 vCPUs (AMD EPYC).", "run in the DFT code that needed a larger machine (243 atoms): 3,915 s on 60 vCPUs (AMD EPYC).", "single point with HSE06 (243 atoms): 265 s on one H100.", "single point with LAK, 2 runs (243 atoms): 887 to 2,766 s each on 32 vCPUs (AMD EPYC, AMD EPYC 9755)."]}